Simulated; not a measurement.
{"formula": "Sb6O5F8", "space_group": "P1", "property": "effective masses", "method": {"name": "r²SCAN+rVV10 without spin–orbit coupling or phonons, as the bare bands' conductivity masses, averaged over each edge's carriers at 300 K", "program": "The DFT code and BoltzTraP2 26.3.1", "known_error": "In our tests against HSE06 with spin–orbit coupling, r²SCAN's mean masses were 8% off for the electrons of 12 semiconductors and 13% off for the holes of nine, which were mostly too light."}, "notes": ["A carrier's mass is the harmonic mean over directions.", "The distance to the next band is the least at one k-point, among the states within 0.1 eV of the edge.", "Spin–orbit coupling on its heavy atoms can change the masses markedly.", "Values are capped at 50 mₑ. A heavier mass is only rough, and the interpolation's noise can make it far too light.", "Coordinates of k are in the reciprocal axes of the conventional cell.", "The remaining notes are on the crystal's structure and ground state.", "The gap in r²SCAN+rVV10 is typically 20 to 30% too narrow, by our tests."], "caution": "The crystal's structure or ground state is in some doubt; see the notes after the results.", "values": {"electron_mass_mₑ": 2.3, "electron_masses_by_direction_mₑ": {"at 2° from a": 0.95, "at 13° from the normal to the ab plane": 4.7, "at 6° from the normal to the ac plane": 16}, "electron_density_of_states_mass_mₑ": 2.9, "effective_density_of_conduction_states_at_300_K_per_cm3": 1.2e+20, "conduction_bottom_at": "zone-boundary point k = (0, 0.5, 0)", "distance_to_the_next_conduction_band_eV": 0.28, "hole_mass_mₑ": 1.6, "hole_masses_by_direction_mₑ": {"along a": 0.59, "at 3° from b": 5.1, "normal to the ab plane": "over 50"}, "hole_density_of_states_mass_mₑ": 4.7, "effective_density_of_valence_states_at_300_K_per_cm3": 2.6e+20, "valence_top_at": "Γ", "distance_to_the_next_valence_band_eV": 0.4}, "structure": {"cell": {"a": 4.159, "b": 5.947, "c": 13.474, "alpha": 95.64, "beta": 103.94, "gamma": 92.73}, "sites": [["Sb", "1a", 0, 0, 0], ["Sb", "1a", 0.0577, 0.3535, 0.4763], ["Sb", "1a", 0.3362, 0.9469, 0.2966], ["Sb", "1a", 0.279, 0.4853, 0.7994], ["Sb", "1a", 0.6414, 0.3181, 0.1546], ["Sb", "1a", 0.6742, -0.0583, 0.6009], ["O", "1a", 0.1163, 0.2091, 0.1385], ["O", "1a", 0.3566, 0.1611, 0.4184], ["O", "1a", 0.5383, 0.0446, 0.0533], ["O", "1a", 0.7124, 0.1352, 0.2745], ["O", "1a", 1.022, 0.142, 0.5746], ["F", "1a", 0.0349, 0.7244, 0.0662], ["F", "1a", 0.4813, 0.4665, 0.5776], ["F", "1a", 0.3682, 0.7958, 0.8611], ["F", "1a", 0.3876, 0.3891, 0.9359], ["F", "1a", 0.6846, 0.7888, 0.39], ["F", "1a", 0.827, 0.5439, 0.8321], ["F", "1a", 0.7499, 0.0992, 0.7391], ["F", "1a", 1.0387, 0.747, 0.6538]], "relaxed_in": "r²SCAN+rVV10", "starting_structure": "a calculated one from the Materials Project"}, "ground_state": {"method": "r²SCAN+rVV10", "program": "dft", "energy_above_hull_meV_per_atom": 56, "magnetic_order": "none"}, "notes_on_the_results": {"notes": ["Holes, whose edge lies at Γ: 0.59 mₑ along a, 5.09 at 3° from b and 540 normal to the ab plane, with a harmonic mean of 1.58. Their density-of-states mass, with all bands and valleys, is 4.70 mₑ. At the edge's own wavevector, the next band lies 0.56 eV lower. Among the states within 0.1 eV of the edge, that vertical distance falls to about 0.40 eV.", "The remaining notes are on the crystal's structure and ground state.", "The crystal's relaxation moved far from the starting structure.", "Started from a learned potential's guess instead, DFT relaxes the crystal into another form, with space group P1 and 17.78 Å³ per atom, which is 6 meV per atom lower.", "Another structure of this formula, one from the Materials Project in space group P2_1/c, lies 21 meV per atom below the crystal."]}, "run_times": {"this_property": ["r²SCAN+rVV10 single point with band energies, 5 runs (19 atoms, 32 k-points): from 19 s (bands at 267 k-points) to 69 s (bands at 305 k-points) on 16 vCPUs, summing to 3.7 min.", "BoltzTraP2, band interpolation and Boltzmann transport (19 atoms, 4 bands, 627 irreducible k-points): 11 s on 4 vCPUs (AMD EPYC).", "Together these used 60 vCPU-minutes."]}}